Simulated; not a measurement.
{"formula": "HfTiMoZn", "space_group": "P4mm", "property": "plasma frequency and Fermi velocity", "method": {"name": "r²SCAN", "program": "The DFT code and BoltzTraP2 26.3.1", "known_error": "In our tests on 28 metals, its plasma frequencies missed the measured ones by 13% in the median and were mostly too high, most of all in the magnets Fe and FeSn, at 1.7 and 2.6 times the measured."}, "notes": ["BoltzTraP2 interpolated the bands from 664 irreducible k-points. The sums over the Fermi surface are at 300 K, without spin–orbit coupling. The plasma frequency is Drude's, unscreened. All electrons are taken to have one mean free path λ, which isn't calculated. Correlations that make electrons heavier are left out."], "structure": {"cell": {"a": 3.29, "c": 6.266}, "sites": [["Hf", "1a", 0, 0, 0], ["Ti", "1a", 0, 0, 0.4784], ["Mo", "1b", 0.5, 0.5, 0.2551], ["Zn", "1b", 0.5, 0.5, 0.7224]], "relaxed_in": "r²SCAN", "starting_structure": "a calculated one from the Alexandria database"}, "values": {"plasma_frequency_eV": 4.5, "rms_fermi_velocity_1e5_m_per_s": 3.9, "resistivity_times_mean_free_path_1e-16_ohm_m2": 10.0, "lowest_plasma_frequency_eV": 3.67, "highest_plasma_frequency_eV": 4.85, "resistivity_times_mean_free_path_along_best_axis_1e-16_ohm_m2": 8.63, "resistivity_times_mean_free_path_along_worst_axis_1e-16_ohm_m2": 15.0}, "ground_state": {"method": "r²SCAN", "program": "dft", "energy_above_hull_meV_per_atom": 14, "magnetic_order": "none"}, "notes_on_the_results": {"notes": ["The plasma frequency is 4.85 eV in the ab plane and 3.67 along c, with a root mean square of 4.50. On their own k-mesh, these sums have 0.86 states per eV and atom at the Fermi level.", "The resistivity times λ is 8.63 × 10⁻¹⁶ Ω m² in the ab plane and 15.0 along c, with a harmonic mean of 10.0."]}, "run_times": {"this_property": ["r²SCAN single point with band energies, 5 runs (4 atoms, 648 k-points): from 12 s (bands at 108 k-points) to 21 s (bands at 320 k-points) on 4 vCPUs (AMD EPYC), summing to 85 s.", "BoltzTraP2, band interpolation and Boltzmann transport, 3 runs (4 atoms, 5 bands): from 5 s (108 irreducible k-points) to 7 s (664 irreducible k-points) on 4 vCPUs (AMD EPYC), summing to 17 s.", "Together these used 6.8 vCPU-minutes."]}}